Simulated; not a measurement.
{"formula": "CaMn2Si2C", "space_group": "P4/mmm", "property": "magnetic moments under pressure", "method": {"name": "r²SCAN, from cells of slightly less and more volume with the shape and atoms relaxed, at 0 K", "program": "dft", "known_error": "In our tests of r²SCAN on three strongly magnetic metals, the net moment's fall with pressure was within 12% of the measured one in two of them, but three times too small in YFe₂, and in 29 crystals whose d ln m/d ln V was 1 or more, another meta-GGA found no magnetic order in half, and typically differed by a factor of two in the rest."}, "notes": ["r²SCAN can give V, Cr or Mn moments that are too large, or that the real metal lacks, and may then make it far too soft. In one test, on ten metals in which a third or more of the atoms were of those elements and had at least 1 μB, three bulk moduli were 24 to 43% below the measured ones, and the rest within 18%.", "The remaining notes are on the crystal's structure and ground state.", "r²SCAN can give a metal moments that are too large, or that the real one lacks, and can choose the wrong order."], "caution": "Some of these results are doubtful; see the notes after them.", "structure": {"cell": {"a": 3.993, "c": 5.393}, "sites": [["Ca", "1a", 0, 0, 0], ["Mn", "2e", 0, 0.5, 0.5], ["Si", "2h", 0.5, 0.5, 0.224], ["C", "1b", 0, 0, 0.5]], "relaxed_in": "r²SCAN", "starting_structure": "a calculated one, made by putting other elements into a structure from the Materials Project or the Crystallography Open Database and relaxing it with the learned potential PET-OMat"}, "values": {"log_moment_slope_with_log_volume": 1.36, "hydrostatic_bulk_modulus_GPa": 103}, "ground_state": {"method": "r²SCAN", "program": "dft", "energy_above_hull_meV_per_atom": 139, "magnetic_order": "antiferromagnetic"}, "notes_on_the_results": {"notes": ["With 2% less and more volume (steps of 0.02 in ln V), and the shape and atoms relaxed, in the same magnetic order, the pressure changes by +2.14 and −1.98 GPa, which is a bulk modulus of 103 GPa. Each 1% of volume changes a by 0.31% and c by 0.37%.", "The integral of the spin density's size, which is 1.10 μB per atom, changes by −2.79% when squeezed and by +2.67% when stretched, so d ln m/d ln V is 1.36.", "Its elastic constants give a hydrostatic bulk modulus of 109 GPa instead, so the modulus and any slopes are rough."]}, "run_times": {"this_property": ["r²SCAN relaxation in a fixed cell, 5 runs (12 atoms, 486 k-points, spin-polarised): from 14 s (1 step) to 28 s (3 steps) on 16 vCPUs (Intel Xeon), summing to 1.7 min."]}}